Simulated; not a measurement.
{"formula": "PtS2", "space_group": "R-3m", "property": "point defect", "of": {"defect": "S vacancy"}, "method": {"name": "r²SCAN+rVV10 supercell at one k-point, searched from several starting structures in PBEsol, corrected for its size, and set against HSE06's band edges", "program": "VASP 6.6.1, with our DFT code for the band edges and the permittivity, and pydefect 0.10.1 for the correction", "known_error": "Seven anion vacancies' levels were 0.6 eV from measured ones on average; formation energies were 0.5 eV off for Schottky and Frenkel pairs, nearly all in halides, and a like calculation of neutral oxygen vacancies was 0.8 eV off."}, "notes": ["Charges from +2 to −4 were calculated, in a supercell of 48 atoms whose images lie 9.8 Å apart. There, at one mean-value k-point, away from Γ, VASP relaxed 19 defect structures with PBEsol, and then, with r²SCAN+rVV10, the best at each charge that the defect held. A relaxation stops, often at its first step in the second functional, once it is predicted to gain under 4 meV more in the first or 8 meV in the second, and that gain is counted. One that runs out of steps may have up to 50 meV left. The size correction (after Kumagai and Oba) uses a static permittivity of 6.2 to 15.1 by axis.", "The remaining notes are on the crystal's structure and ground state.", "The gap in r²SCAN+rVV10 is typically 20 to 30% too narrow, by our tests."], "caution": "Some of these results are doubtful; see the notes after them.", "structure": {"cell": {"a": 3.529, "c": 16.569}, "sites": [["Pt", "3a", 0, 0, 0], ["S", "6c", 0, 0, 0.2583]], "relaxed_in": "r²SCAN+rVV10", "starting_structure": "a calculated one from the Open Quantum Materials Database"}, "values": {"host_band_gap_eV": 1.76, "stable_charges": [1, 0, -1, -2], "transition_levels": [{"charges": "+1/0", "above_valence_band_eV": 0.38, "below_conduction_band_eV": 1.38}, {"charges": "0/-1", "above_valence_band_eV": 1.34, "below_conduction_band_eV": 0.42}, {"charges": "-1/-2", "above_valence_band_eV": 1.75, "below_conduction_band_eV": 0.01}], "formation_energy_with_fermi_level_at_valence_band_top_eV": {"+1": 1.45, "0": 1.83, "-1": 3.17, "-2": 4.92, "-3": 7.06, "-4": 9.4}, "formation_energy_with_fermi_level_in_mid_gap_eV": 1.83, "growth_for_these_energies": {"favours_the_defect": "most", "chemical_potentials_from_elements_at_0_K_eV": {"S": -0.27}, "in_equilibrium_with": ["solid PtS from the Materials Project"]}, "opposite_growth": {"chemical_potentials_from_elements_at_0_K_eV": {"S": 0.0}, "in_equilibrium_with": ["elemental S"], "adds_to_formation_energy_eV": 0.27}, "unpaired_electrons": {"+1": 1, "0": 0, "-1": 1, "-2": null}, "capture_of_a_carrier": {"charge_before": -1, "captures": "hole", "zero_phonon_line_eV": 1.34, "relaxation_energy_eV": 0.2, "mean_phonon_energy_meV": 28, "huang_rhys_factor": 7.2, "classical_barrier_to_nonradiative_capture_eV": 1.61, "emission_peak_if_radiative_eV": 1.14, "emission_width_at_300_K_eV": 0.25}}, "ground_state": {"method": "r²SCAN+rVV10", "program": "our DFT code", "energy_above_hull_meV_per_atom": 9, "magnetic_order": "none"}, "notes_on_the_results": {"notes": ["Aligned by the mean electrostatic potential, HSE06's valence-band top lies 0.34 eV below r²SCAN+rVV10's, and its conduction-band bottom 0.27 eV above r²SCAN+rVV10's, whose gap is 1.14 eV with the supercell's settings. These values leave out spin–orbit coupling, which widens the ground state's gap by 0.02 eV. Unless it is said below, a deep level stays put while those edges move, so its depth changes by that edge's shift.", "At a charge of +1, with one unpaired electron and 47% of the atoms' spin on three S and two Pt, its 3 nearest Pt (at first 2.39 Å away) move by under 0.05 Å on average. At a charge of 0, its 3 nearest Pt (at first 2.39 Å away) move about 0.05 Å inwards. At a charge of −1, with one unpaired electron and 69% of the atoms' spin on one Pt and one S, its 3 nearest Pt (at first 2.39 Å away) move about 0.05 Å inwards. At a charge of −2, with two unpaired electrons and 85% of the atoms' spin on three Pt and three S, its 3 nearest Pt (at first 2.39 Å away) move about 0.05 Å inwards.", "At a charge of −1 the defect can capture a hole from the valence-band top, which frees 1.34 eV. The atoms then move, by 2.0 amu^½ Å in mass-weighted distance, and give 0.20 eV to phonons, so the emission peaks at 1.14 eV. By the forces that set off that motion, the phonons' mean energy is 28 meV, and so the Huang–Rhys factor is 7.2. That makes the band 0.18 eV wide at half its height in the cold, and 0.25 eV at 300 K. The two states' parabolas cross 1.6 eV up, which is the classical barrier to capture without light. Any error in HSE06's gap passes into these energies. Stiff modes rule the phonons' mean energy, so the Huang–Rhys factor is a lower bound. In our tests in GaN, this method's emission peaks were 0.15 to 0.9 eV too low.", "The spin isn't settled, since with no unpaired electrons the charge of −2 lies only about 0.03 eV higher than with two. That near the conduction-band bottom, and at so high a charge, (−1/−2) may not lie in the gap at all, given the error of the correction for the cell's size.", "These numbers aren't settled, and are only for information. With the Fermi level at the valence-band top, the formation energy came out at 1.45 eV at a charge of +2.", "At a charge of −3 and −4, where it isn't stable, the last carriers may be the band's own, which only so small a cell holds near the defect. The size correction reaches 3.2 eV, so the energy at a charge of −3 and −4 is less sure. The level (−1/−2) lies inside r²SCAN's own conduction band, and would leave the gap if it moved with that edge to HSE06's. Each charge's spin was chosen at a k-point that splits degenerate levels, and in PBEsol unless another came close there, so a higher one may be the true one.", "The remaining notes are on the crystal's structure and ground state.", "The crystal lies 9 meV per atom above another structure of this formula, a measured one (COD 1541044) in space group P-3m1."]}, "run_times": {"this_property": ["Our DFT code, r²SCAN single point, 2 runs (3 atoms): 4 s (196 k-points) and 9 s (784 k-points) on 4 vCPUs.", "Our DFT code, r²SCAN single point with band energies, 2 runs (3 atoms, 196 k-points): 4 s (bands at 31 k-points) and 5 s (bands at 100 k-points) on 4 vCPUs (Intel Xeon).", "Our DFT code, HSE06 single point with band energies, 2 runs (3 atoms, 256 k-points): 11 s (bands at 1 k-point) and 16 s (bands at 4 k-points) on 16 vCPUs.", "Our DFT code, r²SCAN single point with band energies (3 atoms, 320 k-points, bands at 4 k-points): 4 s on 4 vCPUs (AMD EPYC).", "Our DFT code, r²SCAN DFPT Γ-point phonons, permittivity and Born charges with their ground state (3 atoms, 392 k-points, further k-points of its own for the field's response): 26 s on 4 vCPUs (Intel Xeon).", "pydefect, finite-size charge corrections, 24 runs: 2 to 4 s each on 4 vCPUs, summing to 67 s.", "Its runs, timed or not, include those on the perfect crystal, and any on an element, but not those behind its hull of competing phases."]}}